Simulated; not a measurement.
{"material": "amorphous Si₅₅C₄₅ at 2.476 g/cm³", "family": "covalent amorphous films", "design": {"base": "Si", "second": "C", "second_percent": 45, "third": null, "third_percent": 0, "fourth": null, "fourth_percent": 0, "packing": 97}, "nominal_atomic_percent": {"C": 45.0, "Si": 55.0}, "method": "One cell of this glass, which learned potentials quenched from the melt and DFT then relaxed. One cell's values scatter about the glass's. Springs hindered gas molecules from forming while it was hot, and where there is Si they also hinder any O from bonding to C or H. The density is an input. So fast a quench leaves far more dangling bonds than a real film has, and the composition may really crystallise or unmix. VASP then calculated the cells in r²SCAN+rVV10 at one k-point, without spin. A cell counts as relaxed if no force is over 0.15 eV/Å. A learned potential proposes how the ions follow a strain or a field, and directions in which it slides are pinned. That can leave one cell's modulus a fifth too high. The moduli are Voigt's averages, an upper bound. Neighbours are counted within 0.4 Å of the sum of their covalent radii but not across four-membered rings, and their means are over the atoms other than hydrogen. The mean bond length averages each kind of bond's median, and leaves out bonds to hydrogen. The formation energy is from the elements' crystals and molecules, whose runs had their own cutoff and k-meshes, with no correction. The electrons' responses are plain r²SCAN's. The spectrum is of independent electrons on a finer mesh, with the empty bands raised by HSE06's shift. The index is at 633 nm, from ε∞ in a finite field, with that spectrum's dispersion. A defect's absorption can pull a cell's index below √ε∞.", "check_against_measurements": {"summary": "Against measurements on deposited films, at their measured densities, this method's mean error, and its root-mean-square error in a change, were: Young's modulus 15% high and 31% (9 cases, and 4 with no value); index 31% high and 76% (10 cases, and 7 with no value); dielectric constant κ 4% low and 23% (13 cases, and 1 with no value). Over amorphous materials of all sorts, they were 1% high and 2% for 50 bond lengths, and 1% high and 13% for 53 coordination numbers. The index did no better than predicting no change. No formation energy or thermal conductivity was compared.", "properties": {"Young's modulus": {"bar": "missed, with an error in a change of 31%, against a bar of 22% and 143% for predicting no change", "least_change_taken_as_resolved": "37%"}, "dielectric constant κ": {"bar": "missed, with an error in a change of 23%, against a bar of 15% and 40% for predicting no change", "least_change_taken_as_resolved": "27%"}, "mean bond length": {"bar": "missed, with an error in a change of 2.7% among films, against a bar of 2% and 22% for predicting no change", "least_change_taken_as_resolved": "4%"}, "mean coordination number": {"bar": "missed, with an error in a change of 13% (15% among films), against a bar of 10% and 69% for predicting no change", "least_change_taken_as_resolved": "17%"}}, "failed": {"refractive index": "an error in a change of 76%, against a bar of 3.5% and 18% for predicting no change"}}, "atoms_in_the_cell": {"C": 45, "Si": 55}, "density_g_per_cm3": 2.476, "youngs_modulus_gpa": 191.583, "mean_coordination": 3.8, "mean_bond_length_angstrom": 1.971, "formation_energy_ev_per_atom": 0.297, "pressure_gpa": -11.109, "static_dielectric_constant": 13.165, "refractive_index": 3.242, "bulk_modulus_gpa": 87.6, "shear_modulus_gpa": 84.361, "electronic_dielectric_constant": 8.588, "hse06_gap_between_levels_at_gamma_ev": 1.491, "failures": [], "structure_from_the_learned_potential": {"cubic_cell_side_angstrom": 11.183, "positions_angstrom": {"C": [[7.665, 9.339, 7.488], [2.78, 0.833, 3.049], [2.989, 0.874, 10.873], [1.007, 6.052, 2.843], [4.88, 10.21, 7.33], [5.663, 11.175, 4.21], [7.127, 4.4, 1.785], [0.954, 4.211, 11.039], [9.073, 6.275, 2.993], [5.924, 10.114, 10.209], [8.044, 2.549, 4.528], [3.822, 1.6, 5.897], [6.152, 8.525, 4.677], [7.075, 7.454, 0.53], [8.029, 1.091, 9.365], [4.016, 6.243, 3.851], [3.318, 5.053, 9.778], [7.012, 1.097, 6.677], [10.451, 4.435, 5.148], [8.679, 10.628, 4.676], [7.11, 4.279, 9.828], [8.978, 7.527, 5.637], [5.484, 7.15, 8.485], [5.049, 1.986, 8.853], [1.365, 6.812, 5.512], [9.927, 0.342, 7.341], [0.946, 0.436, 5.012], [1.773, 9.034, 2.989], [6.079, 1.758, 0.253], [4.3, 4.555, 6.986], [4.845, 9.122, 1.839], [1.923, 11.058, 7.9], [0.046, 1.023, 9.74], [8.523, 6.513, 8.732], [6.882, 5.287, 4.875], [2.253, 3.713, 4.389], [1.545, 2.82, 7.032], [5.188, 2.989, 3.349], [3.157, 9.322, 5.403], [9.459, 3.302, 7.749], [9.732, 8.645, 10.622], [2.131, 2.879, 8.484], [2.787, 7.639, 8.152], [3.704, 4.571, 1.618], [0.282, 5.291, 8.13]], "Si": [[10.527, 3.657, 0.551], [2.921, 6.247, 2.227], [1.316, 1.962, 3.811], [1.477, 4.448, 9.311], [5.906, 6.741, 3.978], [4.399, 1.356, 4.016], [7.314, 0.745, 4.857], [1.997, 1.052, 6.44], [7.792, 2.829, 6.543], [3.186, 7.335, 5.23], [3.172, 8.535, 1.999], [3.784, 4.278, 3.431], [1.057, 6.996, 7.564], [9.373, 10.176, 0.606], [6.908, 3.774, 3.687], [7.774, 8.993, 5.575], [9.637, 7.91, 3.803], [3.921, 3.592, 8.643], [4.767, 0.805, 10.43], [2.141, 0.762, 1.246], [6.264, 4.629, 6.587], [5.162, 0.982, 7.222], [5.649, 3.254, 1.466], [10.552, 5.464, 2.149], [4.165, 6.581, 7.2], [9.736, 1.676, 8.724], [6.016, 9.169, 8.422], [9.938, 2.642, 4.506], [8.207, 4.612, 0.104], [8.8, 5.774, 4.86], [8.556, 7.218, 10.638], [3.061, 9.572, 7.367], [1.909, 1.219, 9.393], [2.641, 4.505, 0.227], [0.114, 10.781, 8.427], [4.978, 9.79, 5.449], [0.776, 7.699, 3.772], [7.258, 6.348, 2.049], [7.386, 0.098, 10.834], [3.942, 6.994, 9.653], [8.994, 7.942, 7.56], [10.953, 0.978, 0.434], [8.546, 9.785, 2.897], [6.84, 5.721, 8.605], [9.618, 4.966, 8.76], [0.976, 5.15, 4.548], [6.678, 2.486, 9.738], [10.256, 0.457, 5.499], [10.715, 8.635, 9.002], [5.635, 8.601, 0.264], [11.069, 3.867, 6.883], [6.086, 9.679, 3.082], [3.076, 3.366, 6.038], [8.105, 0.001, 7.737], [2.128, 10.414, 4.119]]}}, "structure_relaxed_by_dft": {"cubic_cell_side_angstrom": 11.183, "positions_angstrom": {"C": [[7.703, 9.308, 7.529], [2.791, 0.826, 3.053], [3.002, 0.864, 10.859], [1.047, 6.034, 2.753], [4.874, 10.226, 7.339], [5.678, 11.172, 4.229], [7.114, 4.405, 1.795], [0.894, 4.248, 10.989], [9.085, 6.267, 2.991], [5.925, 10.154, 10.224], [8.049, 2.529, 4.531], [3.813, 1.602, 5.915], [6.175, 8.519, 4.708], [6.991, 7.433, 0.529], [8.06, 1.083, 9.38], [4.061, 6.202, 3.804], [3.299, 5.095, 9.779], [7.009, 1.068, 6.689], [10.448, 4.465, 5.135], [8.702, 10.614, 4.718], [7.318, 4.257, 9.769], [9.029, 7.515, 5.669], [5.402, 7.235, 8.504], [5.073, 2.02, 8.85], [1.448, 6.795, 5.365], [9.938, 0.318, 7.363], [0.947, 0.418, 5.017], [1.775, 9.056, 2.938], [6.088, 1.788, 0.25], [4.286, 4.585, 6.969], [4.86, 9.176, 1.849], [1.915, 11.035, 7.923], [0.061, 1.074, 9.764], [8.478, 6.49, 8.744], [6.915, 5.279, 4.902], [2.243, 3.684, 4.372], [1.498, 2.804, 7.03], [5.186, 2.99, 3.372], [3.179, 9.323, 5.365], [9.44, 3.281, 7.698], [9.612, 8.687, 10.757], [2.143, 2.895, 8.475], [2.724, 7.706, 8.085], [3.724, 4.493, 1.583], [0.535, 5.347, 7.94]], "Si": [[10.553, 3.57, 0.612], [3.008, 6.257, 2.175], [1.327, 1.933, 3.828], [1.488, 4.516, 9.261], [5.943, 6.727, 3.996], [4.406, 1.354, 4.045], [7.322, 0.721, 4.875], [1.976, 1.039, 6.462], [7.763, 2.781, 6.512], [3.272, 7.337, 5.14], [3.194, 8.564, 1.963], [3.777, 4.253, 3.427], [1.31, 6.778, 7.245], [9.343, 10.254, 0.728], [6.914, 3.765, 3.687], [7.804, 8.975, 5.612], [9.669, 7.899, 3.814], [3.915, 3.621, 8.637], [4.787, 0.803, 10.414], [2.183, 0.743, 1.245], [6.241, 4.629, 6.593], [5.155, 0.993, 7.223], [5.593, 3.283, 1.481], [10.57, 5.409, 2.182], [4.152, 6.613, 7.167], [9.758, 1.666, 8.728], [6.012, 9.202, 8.443], [9.956, 2.649, 4.505], [8.299, 4.605, 0.245], [8.831, 5.758, 4.86], [8.497, 7.139, 10.729], [3.057, 9.574, 7.334], [1.923, 1.251, 9.39], [2.601, 4.495, 0.214], [0.127, 10.822, 8.481], [4.994, 9.802, 5.465], [0.809, 7.687, 3.681], [7.245, 6.372, 2.054], [7.389, 0.132, 10.882], [3.834, 7.074, 9.698], [9.047, 7.867, 7.595], [10.986, 1.001, 0.472], [8.541, 9.786, 2.951], [6.697, 5.854, 8.609], [8.842, 4.666, 8.768], [1.002, 5.135, 4.477], [6.712, 2.445, 9.732], [10.26, 0.441, 5.517], [10.504, 8.811, 9.219], [5.618, 8.647, 0.278], [11.075, 3.943, 6.903], [6.106, 9.674, 3.111], [3.034, 3.357, 6.051], [8.115, 11.168, 7.754], [2.148, 10.412, 4.107]]}}, "run_times": ["melt and quenches on learned NEPs in LAMMPS, and an anneal on PET-MAD-S 1.6, 6 runs (100 atoms): 4,884 to 5,902 s each on 4 vCPUs (AMD EPYC).", "r²SCAN+rVV10 relaxation in VASP, 6 runs (100 atoms): 329 to 1,102 s each on 16 vCPUs (AMD EPYC, Intel Xeon).", "r²SCAN response to a field in VASP, 4 runs (100 atoms): 615 to 1,124 s each on 16 vCPUs (AMD EPYC, Intel Xeon).", "r²SCAN+rVV10 force constants in VASP, 4 runs (100 atoms): 404 to 702 s each on 16 vCPUs (AMD EPYC, Intel Xeon).", "r²SCAN+rVV10 elastic constants in VASP, 6 runs (100 atoms): 707 to 1,191 s each on 16 vCPUs (AMD EPYC, Intel Xeon).", "HSE06 levels in VASP, 4 runs (100 atoms): 81 to 116 s each on 16 vCPUs (AMD EPYC, Intel Xeon).", "r²SCAN optical spectrum in VASP, 4 runs (100 atoms): 335 to 564 s each on 16 vCPUs (AMD EPYC, Intel Xeon)."]}